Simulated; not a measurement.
{"formula": "Sn4TeS3", "space_group": "Pm", "property": "Seebeck coefficient against doping and temperature", "of": {"carriers": "holes"}, "method": {"name": "Boltzmann equation at a constant relaxation time, on HSE06's bands with spin–orbit coupling, as our own script fitted them to its levels and r²SCAN's", "program": "The DFT code and BoltzTraP2 26.3.1", "known_error": "In our tests on 16 doped crystals with gaps under 1 eV in r²SCAN, it missed 66 measured coefficients by 20 μV/K in the median, and nine in ten by under 70. Our checks add no k-points between the lines that a note describes, so a value can occasionally be off by several times what they show, above all where many bands cross near an edge, as in a supercell."}, "notes": ["Each mass is that of one parabolic band with as many holes and the same conductivity or Seebeck coefficient. Those are of the holes alone, and count the undoped crystal's own among them.", "While one sign of carrier conducts, the coefficient depends on how the relaxation time changes with energy, and not on its length. The second set of values has scattering in proportion to the density of states, which in doped crystals missed measurements by more, nearly always falling short, and sometimes had the wrong sign.", "The highest power factor is sought among the dopings of 10¹⁷ to 10²¹ per cm³ that give the coefficient the carriers' own sign, and leave the Fermi level within 0.5 eV of the gap.", "Doping only moves the Fermi level in the static crystal's bands, which is crude at 10²¹ per cm³. Phonon drag and polarons are left out, and whether the crystal can be so doped or so heated isn't calculated.", "The remaining notes are on the crystal's structure and ground state.", "Without spin–orbit coupling, a narrow gap in r²SCAN+rVV10 of a compound of Sb, Te, Hg or Tl can be too wide as well as too narrow."], "caution": "Some of these results are doubtful; see the notes after them.", "values": {"net_doping_per_cm3": [1e+18, 1e+19, 1e+20, 1e+21], "seebeck_coefficient_microvolt_per_K": {"300 K": [466, 267, 76, null], "600 K": [512, 323, 127, null], "900 K": [185, 343, 164, null]}, "seebeck_coefficient_with_scattering_by_density_of_states_microvolt_per_K": {"300 K": [463, 264, 72, null], "600 K": [507, 314, 113, null], "900 K": [332, 332, 139, null]}, "seebeck_coefficient_by_axis_microvolt_per_K": {"best conducting": {"300 K": [466, 267, 76, null], "600 K": [519, 323, 127, null], "900 K": [391, 354, 164, null]}, "second": {"300 K": [466, 267, 77, null], "600 K": [503, 324, 127, null], "900 K": [27, 331, 166, null]}, "third": {"300 K": [null, null, null, null], "600 K": [null, null, null, null], "900 K": [-564, 66, null, null]}}, "conductivity_over_relaxation_time_1e18_per_ohm_m_s": {"300 K": [0.067, 0.68, 7.0, null], "600 K": [0.069, 0.68, 6.7, null], "900 K": [0.18, 0.68, 6.4, null]}, "conductivity_over_relaxation_time_by_axis_1e18_per_ohm_m_s": {"best conducting": {"300 K": [0.14, 1.5, 15, null], "600 K": [0.15, 1.5, 14, null], "900 K": [0.31, 1.4, 14, null]}, "second": {"300 K": [0.055, 0.55, 5.7, null], "600 K": [0.057, 0.56, 5.5, null], "900 K": [0.19, 0.57, 5.3, null]}, "third": {"300 K": [null, null, null, null], "600 K": [null, null, null, null], "900 K": [0.046, 0.031, null, null]}}, "undoped_seebeck_coefficient_microvolt_per_K": {"300 K": 123, "600 K": 73, "900 K": 34}, "undoped_seebeck_coefficient_with_scattering_by_density_of_states_microvolt_per_K": {"300 K": 148, "600 K": 279, "900 K": 249}, "undoped_seebeck_coefficient_by_axis_microvolt_per_K": {"best conducting": {"300 K": 903, "600 K": 486, "900 K": 331}, "second": {"300 K": -415, "600 K": -201, "900 K": -140}, "third": {"300 K": -1110, "600 K": -709, "900 K": -589}}, "undoped_conductivity_over_relaxation_time_1e18_per_ohm_m_s": {"300 K": 6.4e-06, "600 K": 0.011, "900 K": 0.16}, "undoped_conductivity_over_relaxation_time_by_axis_1e18_per_ohm_m_s": {"best conducting": {"300 K": 9e-06, "600 K": 0.016, "900 K": 0.24}, "second": {"300 K": 8.3e-06, "600 K": 0.013, "900 K": 0.19}, "third": {"300 K": 2.1e-06, "600 K": 0.0037, "900 K": 0.062}}, "undoped_carriers_of_each_sign_per_cm3": {"300 K": 53000000000000.0, "600 K": 9.1e+16, "900 K": 1.4e+18}, "fermi_level_below_the_valence_band_top_eV": {"300 K": [-0.08, -0.02, 0.09, null], "600 K": [-0.21, -0.08, 0.08, null], "900 K": [-0.29, -0.16, 0.06, null]}, "conductivity_mass_in_electron_masses": {"300 K": [0.42, 0.42, 0.41, null], "600 K": [0.41, 0.41, 0.42, null], "900 K": [0.43, 0.43, 0.44, null]}, "seebeck_mass_in_electron_masses": {"300 K": [0.81, 0.78, 0.57, null], "600 K": [0.62, 0.61, 0.52, null], "900 K": [0.55, 0.55, 0.5, null]}, "highest_power_factor_over_relaxation_time_1e10_W_per_m_K2_s": {"300 K": 6.1, "600 K": 12, "900 K": 17}, "doping_at_that_power_factor_per_cm3": {"300 K": 3e+19, "600 K": 6e+19, "900 K": 1e+20}, "seebeck_coefficient_at_that_power_factor_microvolt_per_K": {"300 K": 167, "600 K": 172, "900 K": 168}, "gap_of_these_bands_eV": 0.66}, "structure": {"cell": {"a": 4.664, "b": 4.065, "c": 11.295, "beta": 90.16}, "sites": [["Sn", "1a", 0, 0, 0], ["Sn", "1a", 0.1955, 0, 0.4691], ["Sn", "1b", 0.4037, 0.5, 0.7254], ["Sn", "1b", 0.702, 0.5, 0.2116], ["Te", "1a", 0.8493, 0, 0.7415], ["S", "1a", 0.3414, 0, 0.2413], ["S", "1b", 0.351, 0.5, 0.9572], ["S", "1b", 0.8361, 0.5, 0.4359]], "relaxed_in": "r²SCAN+rVV10", "starting_structure": "a calculated one, made by putting other elements into a structure from the Materials Project or the Crystallography Open Database and relaxing it with the learned potential PET-OMat"}, "ground_state": {"method": "r²SCAN+rVV10", "program": "dft", "energy_above_hull_meV_per_atom": 32, "magnetic_order": "none"}, "notes_on_the_results": {"notes": ["The bands are r²SCAN's, corrected by a fit to HSE06's own levels at 53 k-points. Near the edges the fit misses a point that is left out of it by about 4 meV, on average.", "The bands have a gap of 0.66 eV, against a gap of 0.56 eV in r²SCAN with spin–orbit coupling. HSE06 was made self-consistent on a thin k-mesh, which can widen a narrow gap by about 0.05 eV.", "Within 0.3 eV of their top, the valence bands have maxima at the zone-boundary point k = (0.5, 0, 0) (one valley). Here k is in the reciprocal axes of the conventional cell. Valleys with a barrier of under 15 meV between them count as one. Where two bands cross, the interpolation can make the crossing look like a valley.", "The sums count the calculated bands' states within 1.2 eV of the band edges, with BoltzTraP2's limit on the Fermi function's argument (fd._FD_XMAX) set to 60. For the second set, our script finds the mean squared velocity at each energy in bins of 0.005 meV, on up to eight randomly shifted k-meshes.", "BoltzTraP2 interpolated the bands from 1,502 k-points that symmetry leaves distinct, and misses further points near the edges by about 2 meV. The crystal's lattice planes lie up to 11.3 Å apart, so each k-point near a band edge was put on a line of 12 across the zone, at right angles to those planes. As a check, the sums were repeated with lines of half as many, and with a Fourier series that is smoother from one line to the next, each time with other random shifts. That changes the given tables of Seebeck coefficients and conductivities by 3% or less, with a coefficient's size taken as at least 86 μV/K and at most 500. The values along an axis are null wherever it conducts under 2% as well as the best, since the fit's errors of a few meV can exceed the bands' own dispersion along it.", "The undoped crystal's own electrons and holes change the coefficient by 10 μV/K or more up to 10¹⁹ per cm³ at 900 K, and the second set's often at heavier doping and lower temperature too. Those values hang on the gap, and on giving electrons and holes the same relaxation time.", "The undoped values hang on the gap, and the coefficient above all on the assumption that electrons and holes have the same relaxation time. At 300 and 600 K they hold only for a perfect crystal, since a real one's defects can outnumber so few carriers.", "A Seebeck coefficient is also null where the Fermi level would lie over 0.5 eV beyond the gap, which wasn't calculated.", "The values without an axis are for grains of all orientations side by side. In so low a symmetry the axes are the conductivity's principal ones, which are found anew at each doping and temperature. It can conduct under 5% as well along the third as it does at best, so the coefficient there is of little use, and a few carriers of the other sign can set it."]}, "run_times": {"this_property": ["r²SCAN single point, 2 runs (8 atoms): 9 s (50 k-points) and 20 s (192 k-points) on 4 vCPUs (AMD EPYC).", "r²SCAN single point with band energies (8 atoms, 100 k-points, bands at 176 k-points): 14 s on 16 vCPUs (AMD EPYC).", "r²SCAN single point with band energies, 2 runs (8 atoms, 100 k-points): 19 s (bands at 54 k-points) and 24 s (bands at 11 k-points) on 4 vCPUs (AMD EPYC).", "r²SCAN+SOC single point with band energies, 9 runs (8 atoms, 100 k-points): from 8 s (bands at 8 k-points) to 70 s (bands at 103 k-points) on 16 vCPUs, summing to 4.3 min.", "Gaussian-process model of a hybrid's correction to the bands, 3 runs: 3 to 4 s each on 4 vCPUs (AMD EPYC), summing to 10 s.", "HSE06+SOC single point with band energies, 2 runs (8 atoms, 18 k-points, light settings): 2.1 min (bands at 20 k-points) and 2.3 min (bands at 25 k-points) on 16 vCPUs (AMD EPYC).", "r²SCAN+SOC single point with band energies, 6 runs (8 atoms, 100 k-points, bands at 147 k-points): 48 s to 2.2 min each on 16 vCPUs (Intel Xeon), summing to 8.7 min.", "BoltzTraP2, band interpolation and Boltzmann transport (8 atoms, 14 bands, 1,502 irreducible k-points): 1.8 min on 16 vCPUs (AMD EPYC).", "BoltzTraP2, band interpolation and Boltzmann transport, 2 runs (8 atoms, 14 bands): 63 s (1,178 irreducible k-points) and 81 s (1,502 irreducible k-points) on 4 vCPUs (AMD EPYC).", "BoltzTraP2, band interpolation and search for valleys (8 atoms, 14 bands, 626 irreducible k-points): 27 s on 4 vCPUs (AMD EPYC).", "Together these used 5.5 vCPU-hours."]}}